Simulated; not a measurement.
{"step": "Si2Cl6* → SiCl2SiCl3* + Cl*", "covered_by": "(EtCp)*, 3 in the cell, or 1.9 a nm²", "abbreviations": {"EtCp": "ethylcyclopentadienyl, C7H9"}, "face": "CoSi(100)", "about": "Part of a network of reactions for the thermal atomic layer deposition of CoSi on itself. The slab was cut from the crystal at rev-vdW-DF2's lattice (a = 4.419 Å), and is 7.5 Å thick, with its lowest 50% of atoms held and Co and Si outermost. In rev-vdW-DF2 it had the lowest surface energy, by only 1 to 3%, of 29 endings of 6 low-index faces that aren't polar, each in its smallest cell, at chemical potentials midway between those of the film's equilibria with its two neighbouring solids. In rev-vdW-DF2's tests of this slab with Cl, CO and an adatom, a finer k-mesh than the energies' moved an energy of adsorption by up to 0.008 eV (0.5%), a wider cell (where the site was the same) by 0.005 eV (0.3%), and more held layers by 0.01 eV (0.7%), where the percentages are of those energies' mean size. The clean slab has no moment in rev-vdW-DF2, but r²SCAN+rVV10 has a magnetic state that is 20 meV an atom lower, which isn't used.", "method": "Plane-wave PAW DFT in our DFT code. rev-vdW-DF2 made the structures and vibrations, from starts that learned potentials proposed, and r²SCAN+rVV10, optB88-vdW and RPBE are single points on those structures. optB88-vdW is close kin to rev-vdW-DF2, so their agreement shows little. RPBE has no dispersion, so it binds large fragments too weakly, to the slab and to each other. A star marks what is adsorbed. Energies are electronic, with no zero-point energy unless they say so. PET-MAD ran with D3 dispersion. The slab is Co64Si64, with its lowest 64 atoms held, in a cell of 1.56 nm² by 27.5 Å, with a dipole correction. Its k-mesh is 2×2 shifted for structures and 2×2 shifted for energies, which are extrapolated from a Gaussian smearing of 0.2 eV. Each energy had a search for lower electronic states. rev-vdW-DF2's also tested for a magnet, and the other methods have spin only where it found one. In a bond or a structure the slab's atoms are marked (s) and the layer's (l), and z is from the slab's highest atom under the layer alone. Atoms count as bonded within 1.22 times the sum of their covalent radii plus 0.1 Å, and hollows of different stacking aren't told apart. Wavenumbers are with the slab held still, so by the reduced mass the stretch of a bond to one of its atoms is too low, by up to about half where that atom is much the lighter. The layer is held still too, so the stretch of a heavy atom's bond to one of its light atoms can be several times too low. The layer's copies are spectators, and whatever the equation names is added to them. Every structure has that same count, which stay whole on the slab but are arranged anew, and its energy is taken against the layer alone, as its own search arranged it, which needn't be the lowest way. What is added can squeeze the spectators into the rest of a small cell, which can cost more than on a wide face at this coverage. Only a metal atom that is added, bare or in a complex, may bond to spectators, and not if one of its ligands is their like. Any other bond to one counts as another species, and so as another step. Whether such a layer would form, or last at a process's temperature, isn't tested here. Each reactant and product is at its lowest found, in a cell of its own with the whole layer. But Si2Cl6* was sought by landing the free molecule, so a lower form may lie behind a barrier. A path may pass through such a form, and the values still count from the given one.", "the_layer_alone_in_rev-vdW-DF2": {"copies_by_their_bonds": {"C to 1 Co (×2); C to 1 Si": 3}}, "search": "The learned potential PET-MAD began 18 scans and 40 guesses with the bonds half made, tried tops in 64 further arrangements of the spectators, and refined the lowest. DFT tried 3 of its lowest paths, and a lower one may exist. Moves between sites, of the spectators too, are taken to be faster than the step.", "known_errors": ["Against 15 barriers of small molecules on Ru, Rh, Ir and NiAl, derived from measurements (three are those of functionals that match molecular beams, one of them RPBE), the mean absolute error was 0.41 eV (46% of the mean size) in rev-vdW-DF2, 0.50 (55%) in r²SCAN+rVV10, 0.35 (39%) in optB88-vdW and 0.16 (18%) in RPBE. On average rev-vdW-DF2 put the 7 from the gas 0.56 eV (77%) too low, the 5 splittings on the surface 0.29 eV (31%) too low and the 3 recombinations 0.28 eV (22%) too high. In rev-vdW-DF2, 29 differences between them of over 0.2 eV (0.87 on average) were 58% off, and 86% had the right sign. So rev-vdW-DF2 missed our pass mark (0.2 eV and 25%, with differences under 50% off and 85% right in sign). RPBE met it. Trends between faces are barely tested. No measured case had a halogen, a precursor or a large ligand, or was on Mo or a silicide.", "That check is of clean faces. Among spectators only two values were checked, water's binding among O on Ru and CO's barrier to burning among O on Rh (with 0.44 of a layer, against the measured 0.5), and the mean absolute error was 0.18 eV (20% of the mean size) in rev-vdW-DF2, 0.33 (37%) in r²SCAN+rVV10, 0.18 (21%) in optB88-vdW and 0.27 (30%) in RPBE. These are too few for a pass.", "A lower arrangement may exist. A fragment that is no step's reactant has seldom had such a start.", "Of 161 random states and tops on covered faces, a search twice as long from another seed found one lower by over 0.1 eV for 29 (18%), by 1.12 eV at most, and only a higher one for 25. It found one for 1 of the 2 that had none.", "In 14 random cases with no spin in the narrower cells, VASP's r²SCAN+rVV10 gave the saddles' heights over their two ends within 0.008 eV of this program's on average (1.0% of their mean size), and 0.04 eV at worst."], "outcome": "The top is a saddle that was converged on DFT's forces, with a negative curvature along its mode. DFT relaxations from its two sides gave the structures before and after it. Those could stop at 0.05 eV/Å, so either may be a shelf and no true minimum.", "top_above_the_reactants_eV": {"covered": {"rev-vdW-DF2": 0.1, "r²SCAN+rVV10": 0.15, "optB88-vdW": 0.05, "RPBE": 0.06, "range": "0.10 eV, of values near zero (0.10 eV without RPBE)"}, "clean": {"rev-vdW-DF2": 0.16, "r²SCAN+rVV10": 0.21, "optB88-vdW": 0.11, "RPBE": 0.09}}, "top_above_the_free_molecule_eV": {"covered": {"rev-vdW-DF2": -1.35, "r²SCAN+rVV10": -1.34, "optB88-vdW": -1.63, "RPBE": 0.72, "range": "2.35 eV, 187% of their mean size (0.29 eV without RPBE)", "signs": "differ, but only by RPBE's"}, "clean": {"rev-vdW-DF2": -1.58, "r²SCAN+rVV10": -1.65, "optB88-vdW": -1.67, "RPBE": 0.23}}, "rise_of_the_top_from_the_clean_face_eV": {"rev-vdW-DF2": 0.23, "r²SCAN+rVV10": 0.31, "optB88-vdW": 0.03, "RPBE": 0.48, "range": "0.45 eV, 171% of their mean size (0.28 eV without RPBE)", "signs": "too near zero to tell"}, "entrance": "PET-MAD pressed the molecule through the layer onto the slab and lifted it off in several ways, and DFT relaxed only the highest point of the lowest one or two, with the height of its centre held and springs that keep its bonds from stretching far, which can raise it. A point whose layer then moved by over 0.8 Å is passed over, so the easiest way in may be lower. It lay 6.3 Å from the slab, and at -0.23 eV against the free molecule in rev-vdW-DF2. So no clear barrier over the gas was seen, but the potential may hide one further in. The layer moved by up to 0.4 Å in that relaxation, so a point further in may lie higher.", "rates": {"about": "By transition-state theory, at kT/h over the highest in free energy of the top and the two sides, with no tunnelling, diffusion or count of equivalent paths. Where two fragments meet, a constant is per site, and is to be multiplied by both coverages. The adsorbate's atoms vibrate harmonically on a rigid slab, with imaginary modes and those under 50 cm⁻¹ raised to that, which understates the entropy of what is loosely bound. They leave out the layer's own vibrations and the entropy of its arrangements. The products apart have no energy here, so no rise to them is counted.", "°C": [200, 300, 400], "forward": {"rev-vdW-DF2_zero_point_change_to_the_top_eV": -0.01, "rev-vdW-DF2_prefactor_over_the_top_at_300_°C_per_s": "4.9e+12", "log10_rate_constant_per_s": {"rev-vdW-DF2": [11.8, 11.9, 12.1], "r²SCAN+rVV10": [11.2, 11.5, 11.7], "optB88-vdW": [12.3, 12.4, 12.4], "RPBE": [12.2, 12.3, 12.4], "range": [1.1, 0.9, 0.7], "range_without_RPBE": [1.1, 0.9, 0.7]}}, "from_the_gas": {"about": "Of an ideal gas that is trapped at every collision, and then either leaves or takes this step, on 15 sites a nm². It assumes a free way to where the path begins, which may be a ready hole in the layer, so the real chance may be orders of magnitude lower.", "collisions_per_site_and_s_at_10_Pa": [4900.0, 4500.0, 4100.0], "log10_chance_per_collision_if_the_way_in_is_free": {"rev-vdW-DF2": [0.0, 0.0, 0.0], "r²SCAN+rVV10": [0.0, 0.0, 0.0], "optB88-vdW": [0.0, 0.0, 0.0], "RPBE": [-13.4, -11.9, -10.8], "range": [13.4, 11.9, 10.8], "range_without_RPBE": [0.0, 0.0, 0.0]}}}, "in_rev-vdW-DF2": {"apart": {"Si2Cl6*": "Si to 1 Co; Cl to 1 Co (×2)", "Cl*": "Cl to 1 Co"}, "along_the_path": {"before": {"eV_against_the_top_on_the_structures_mesh": -0.15, "parting_Si2–Cl3_Å": 2.37, "bonded": "Si to 1 Co; Cl to 1 Co (×2)"}, "top": {"eV_against_the_top_on_the_structures_mesh": 0.0, "parting_Si2–Cl3_Å": 2.87, "bonded": "Si to 1 Co; Cl to 1 Co"}, "after": {"eV_against_the_top_on_the_structures_mesh": -0.14, "parting_Si2–Cl3_Å": 3.67, "bonded": "Si to 1 Co; Cl to 1 Co"}}, "at_the_top": {"bonds_to_the_slab_Å": {"Si2–Co(s)": [2.25], "Cl3–Co(s)": [2.24]}, "own_bonds_Å": {"Cl1–Si2": 2.13, "Si2–Cl4": 2.19, "Si2–Si5": 2.39, "Si5–Cl6": 2.07, "Si5–Cl7": 2.09, "Si5–Cl8": 2.06}, "bader_charge_e": -0.82, "bader_charges_e": {"Cl1": -0.73, "Si2": 1.39, "Cl3": -0.57, "Cl4": -0.69, "Si5": 1.96, "Cl6": -0.72, "Cl7": -0.74, "Cl8": -0.72}, "work_function_eV": {"the_layer_alone": 4.06, "with_it": 4.83}, "wavenumbers_cm-1": "54i 26 35 54 61 70 95 101 106 111 130 144 153 175 184 197 246 260 355 365 446 508 531 550", "to_the_nearest_spectators_Å": ["Cl4–H(l) 2.61", "Cl3–H(l) 2.79", "Cl4–C(l) 3.29"], "structure_Å": "Cl1 0.00 0.00 3.11; Si2 1.68 -0.94 2.19; Cl3 -0.07 -3.20 2.00; Cl4 3.19 0.61 2.54; Si5 2.48 -2.34 3.95; Cl6 3.76 -1.39 5.26; Cl7 3.63 -3.86 3.09; Cl8 1.05 -3.23 5.14; Co(s) 2.25 -0.56 0.05; Co(s) -0.73 -3.63 -0.10; H(l) 5.66 -0.21 2.41; H(l) -2.19 -4.23 3.48; C(l) 2.98 3.85 1.98"}}, "notes": ["Some of the clean face's values are from a cell of another width.", "In RPBE the reactant lies above the free molecule at this structure, so barriers and rates from that state mean little there."], "doubts": ["Some of these results are doubtful; see the notes after them."], "notes_on_the_results": {"doubts": ["In rev-vdW-DF2 2 of 5 starts of Si2Cl6* on the clean face didn't stay as they were. The lowest of those became SiCl2SiCl3* + Cl*, 0.03 eV above the given state, which may be short-lived."]}, "run_times": ["a search for a fragment's layers with the learned potential PET-MAD (288 atoms): 15,707 s on 16 vCPUs (AMD EPYC).", "anneals by molecular dynamics, and relaxations with a learned potential, and not DFT (176 atoms): 137 s on one shared H100.", "relaxations with a learned potential, and not DFT (176 atoms): 2 s on one shared H100.", "rev-vdW-DF2 relaxation of a slab in our DFT code, 4 runs (176 atoms): 297 to 622 s each on 16 vCPUs (AMD EPYC).", "rev-vdW-DF2 single point on a slab in our DFT code, with a search for lower electronic states, 3 runs (176 to 184 atoms): 63 to 3,667 s each on 16 vCPUs (AMD EPYC).", "a search for a fragment's poses with the learned potential PET-MAD (136 atoms): 1,127 s on 16 vCPUs (AMD EPYC).", "a search for a step's saddles with the learned potential PET-MAD, 2 runs (136 to 184 atoms): 977 to 3,045 s each on 16 vCPUs (Intel Xeon).", "a search for a fragment's poses among spectators with the learned potential PET-MAD (184 atoms): 1,813 s on 16 vCPUs (Intel Xeon).", "rev-vdW-DF2 search for a saddle and its ends in our DFT code, with the learned potential PET-MAD choosing the steps (184 atoms): 2,076 s on 16 vCPUs (Intel Xeon).", "r²SCAN+rVV10 single point on a slab in our DFT code, with a search for lower electronic states, 2 runs (176 to 184 atoms): 403 to 663 s each on 16 vCPUs (AMD EPYC, Intel Xeon).", "optB88-vdW single point on a slab in our DFT code, with a search for lower electronic states, 2 runs (176 to 184 atoms): 72 to 109 s each on 16 vCPUs (AMD EPYC).", "RPBE single point on a slab in our DFT code, with a search for lower electronic states, 2 runs (176 to 184 atoms): 72 to 135 s each on 16 vCPUs (AMD EPYC, Intel Xeon).", "rev-vdW-DF2 force constants of an adsorbate by finite differences in our DFT code, 2 runs (184 atoms): 1,144 to 1,810 s each on 16 vCPUs (AMD EPYC, Intel Xeon)."]}